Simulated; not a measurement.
{"material": "amorphous Si₆₀Al₄₀ oxynitride with 36% N", "family": "silicate glasses and oxynitrides", "design": {"base": "Si", "second": "Al", "second_percent": 40, "third": null, "third_percent": 0, "fourth": null, "fourth_percent": 0, "nitrogen": 36}, "nominal_atomic_percent": {"Al": 15.84, "N": 21.74, "O": 38.66, "Si": 23.76}, "method": "The learned potential PET-MAD-S 1.6 cooled 6 melts of about 101 atoms (starting temperature 3800 to 4300 K) at 84 to 94 K/ps, with its pressure corrected to DFT's, to 45% of their starting temperature, and then to 300 K in a few ps. r²SCAN+rVV10 then relaxed each glass's atoms and volume at 0 K. Springs kept the hot anions from pairing. So fast a quench leaves more disorder than a real glass has, and the composition may really crystallise or unmix. VASP then calculated the cells in r²SCAN+rVV10 at one k-point, without spin. A cell counts as relaxed if no force is over 0.15 eV/Å. A learned potential proposes how the ions follow a strain or a field, and directions in which it slides are pinned. That can leave one cell's modulus a fifth too high. The moduli are Voigt's averages, an upper bound. Neighbours are counted within 1.32 times the cation's usual distance to its three nearest anions, and their means are over the cations. The mean bond length averages each kind of bond's median. The formation energy is from the elements' crystals and molecules, whose runs had their own cutoff and k-meshes, with no correction. The electrons' responses are plain r²SCAN's. The spectrum is of independent electrons on a finer mesh, with the empty bands raised by HSE06's shift. Tauc's line is fitted where α is 30,000 to 200,000 per cm, and no gap is given where it ends well below the cells' lowest transitions. The index is at 633 nm, from ε∞ in a finite field, with that spectrum's dispersion.", "check_against_measurements": {"summary": "Against measurements on dense films and bulk glasses of oxides and oxynitrides, this method's mean error, and its root-mean-square error in a change, were: density 1% low and 5% (45 cases); Young's modulus 18% low and 21% (29 cases); index 1% high and 3% (34 cases); dielectric constant κ 3% low and 37% (76 cases); Tauc gap 13% low and 23% (31 cases, and 1 with no value). Over amorphous materials of all sorts, they were 1% high and 2% for 50 bond lengths, and 1% high and 13% for 53 coordination numbers. No formation energy or thermal conductivity was compared.", "properties": {"density": {"bar": "met", "least_change_taken_as_resolved": "12%"}, "Young's modulus": {"bar": "missed, with an error in a change of 21% (23% among films), against a bar of 11% and 64% for predicting no change", "least_change_taken_as_resolved": "26%"}, "refractive index": {"bar": "missed, with an error in a change of 4.1% among films, against a bar of 3.5% and 19% for predicting no change", "least_change_taken_as_resolved": "7%"}, "dielectric constant κ": {"bar": "missed, with an error in a change of 37% (45% among films), against a bar of 15% and 90% for predicting no change", "least_change_taken_as_resolved": "45%"}, "Tauc gap": {"bar": "missed, with an error in a change of 23%, against a bar of 9% and 39% for predicting no change", "least_change_taken_as_resolved": "26%"}, "mean bond length": {"bar": "missed, with an error in a change of 2.7% among films, against a bar of 2% and 22% for predicting no change", "least_change_taken_as_resolved": "4%"}, "mean coordination number": {"bar": "missed, with an error in a change of 13% (15% among films), against a bar of 10% and 69% for predicting no change", "least_change_taken_as_resolved": "17%"}}}, "density_g_per_cm3": {"mean": 2.828, "standard_error": 0.074, "cells": 6}, "youngs_modulus_gpa": {"mean": 147.565, "standard_error": 5.573, "cells": 6}, "refractive_index": {"mean": 1.75, "standard_error": 0.025, "cells": 4}, "static_dielectric_constant": {"mean": 7.389, "standard_error": 0.541, "cells": 4}, "tauc_gap_ev": {"mean": 5.419, "standard_error": 0.041, "cells": 4}, "mean_coordination": {"mean": 4.171, "standard_error": 0.04, "cells": 6}, "mean_bond_length_angstrom": {"mean": 1.747, "standard_error": 0.005, "cells": 6}, "formation_energy_ev_per_atom": {"mean": -2.285, "standard_error": 0.006, "cells": 6}, "reuss_lower_bound_on_youngs_modulus_gpa": 140.138, "neighbours": {"Al": {"N": {"number": 1.719, "median_distance_angstrom": 1.884}, "O": {"number": 2.667, "median_distance_angstrom": 1.818}}, "N": {"Al": {"number": 1.25, "median_distance_angstrom": 1.884}, "Si": {"number": 1.977, "median_distance_angstrom": 1.725}}, "O": {"Al": {"number": 1.094, "median_distance_angstrom": 1.818}, "Si": {"number": 1.363, "median_distance_angstrom": 1.635}}, "Si": {"N": {"number": 1.812, "median_distance_angstrom": 1.725}, "O": {"number": 2.215, "median_distance_angstrom": 1.635}}}, "spectrum": {"note": "Near and below the gap it includes the defect states that so fast a quench leaves.", "photon_energy_ev": [4.4, 4.9, 5.4, 5.9, 6.4, 6.9, 7.4, 7.9, 8.4], "epsilon_2": [0.001, 0.008, 0.039, 0.115, 0.283, 0.492, 0.815, 1.198, 1.665]}, "notes_on_the_results": {"remarks": ["HSE06's highest filled and lowest empty levels at Γ, which may be a defect's, lie 4.70, 4.14, 4.69, 4.98 eV apart in the cells. It puts the six levels on each side of the gap 0.97 eV further apart, on average, than r²SCAN does.", "Tauc's line is fitted to the cells' mean r²SCAN spectrum of independent electrons, raised by that much, where α is 30,000 to 200,000 cm⁻¹. α first reaches 10,000 cm⁻¹ at 5.65 eV and 100,000 cm⁻¹ at 7.05 eV.", "The cells' own indices are 1.805, 1.770, 1.689, 1.734, and those cells' mean density is 2.873 g/cm³."]}, "run_times": ["melt and quench on the learned potential PET-MAD-S 1.6 (with VASP's single points, to correct its pressure), 6 runs (101 atoms): 3,281 to 7,999 s each on 4 vCPUs (AMD EPYC, Intel Xeon).", "r²SCAN+rVV10 relaxation in VASP, 6 runs (101 atoms): 188 to 410 s each on 16 vCPUs (AMD EPYC, Intel Xeon).", "r²SCAN response to a field in VASP, 4 runs (101 atoms): 552 to 1,775 s each on 16 vCPUs (AMD EPYC, Intel Xeon).", "r²SCAN+rVV10 force constants in VASP, 4 runs (101 atoms): 332 to 687 s each on 16 vCPUs (AMD EPYC, Intel Xeon).", "r²SCAN+rVV10 elastic constants in VASP, 6 runs (101 atoms): 553 to 1,101 s each on 16 vCPUs (AMD EPYC, Intel Xeon).", "HSE06 levels in VASP, 4 runs (101 atoms): 80 to 164 s each on 16 vCPUs (AMD EPYC, Intel Xeon).", "r²SCAN optical spectrum in VASP, 4 runs (101 atoms): 350 to 753 s each on 16 vCPUs (AMD EPYC, Intel Xeon).", "r²SCAN response to a field in VASP (again, by damped steps, as the Born charges had missed their sum rule) (101 atoms): 913 s on 16 vCPUs (Intel Xeon)."]}